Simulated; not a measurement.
{"reaction": "Ir(EtCp)(C2H4)2 + NH3 → Ir(NH2)(C2H4)2 + EtCpH", "what": "Exchange of EtCp in (ethylcyclopentadienyl)bis(ethylene)iridium with NH3, in the gas", "ligands": {"EtCp": "ethylcyclopentadienyl", "C2H4": "ethylene", "NH2": "amido"}, "about": "Each species is calculated as one uncharged molecule in vacuum, in its lowest form found, whatever its form in a real solid, liquid or vapour. Molecules are chosen to fill series, and some have never been made.", "series": ["Exchange of X in Ir(C2H4)2X with NH3, in the gas"], "method": {"program": "Our DFT code, in Gaussian basis sets, with all electrons and scalar relativity (X2C).", "structures": "Shapes, conformers and spins were searched with the learned potential OrbMol-v2. The lowest few of each spin were then relaxed in PBE0-D3(BJ), which also gave the harmonic vibrations. That used x2c-TZVPPall on C and H, and the energies' basis on other atoms.", "energies": "Single points on those structures, each with a search for lower electronic states, in x2c-TZVPPall (quadruple zeta from K on) with added diffuse functions, and with no counterpoise correction. Open shells are unrestricted, and so is a singlet where that lowers it. Each species has the spin that is lowest in ωB97M-V, which is the main method. ωB97M(2) is a double hybrid. Its second-order term can fail badly for a partly filled d shell, above all in the first row.", "CCSD(T)": "On restricted Hartree–Fock orbitals, in x2c-TZVPPall, plus MP2's change on going to x2c-QZVPPall with added diffuse functions. Hf to Hg instead have cc-pwCVTZ-PP and cc-pwCVQZ-PP, with core potentials. The valence is correlated, with any shells just under it, and the rest is frozen. It isn't extrapolated to a complete basis.", "ωB97M-V in PySCF": "A repeat in a second code, PySCF, on the same structures, in def2-TZVPPD, which has core potentials beyond Kr and otherwise no relativity.", "thermal_terms": "An ideal gas at 1 bar, of rigid rotors with PBE0-D3(BJ)'s unscaled harmonic vibrations. The entropy of modes under about 100 cm⁻¹ is damped by Grimme's formula. Only one conformer counts, so entropies and free energies of floppy molecules are rough. All the methods share these terms, and the spin–orbit shift.", "charges_and_bond_orders": "Intrinsic charges and spin populations come from our DFT code's own form of intrinsic atomic orbitals, and bond orders are Wiberg–Mayer indices in similar orbitals.", "spin_orbit_coupling": "Its shift is that of self-consistent two-component PBE0, in a triple-zeta basis with spin–orbit core potentials on heavy atoms. A light degenerate radical has its first-order lowering instead, and a free F, Cl or Br atom has its hydride's shift plus that lowering (an atom's from our DFT code's built-in PBE atom)."}, "check_against_measurements": "This reaction counts as unchecked, as the check had too few cases like it. On 30 measured exchange enthalpies (nearly all the mean, per ligand, of replacing all of a centre's halides, methyls or hydrides with HF or water), ωB97M-V is off by a mean of 5 kJ/mol (11%), and passes the marks that were set beforehand.", "check_of_the_search": "Of 139 random reactions that were searched again, with 2.5 times the effort and other random starts, 0 of 263 species and 2 of 32 saddles came out over 4 kJ/mol lower. The largest fall in a barrier was 41 kJ/mol (13%). The reaction enthalpies moved by a mean of 0.1 kJ/mol (0.04%). That leaves out 1 whose repeat hadn't ended.", "products_less_reactants": {"enthalpy_at_298_K_kJ_per_mol": {"ωB97M-V": 232.6, "PBE0-D3(BJ)": 222.0, "r²SCAN-D4": 205.4, "ωB97M(2)": 252.6, "CCSD(T)": 228.3, "ωB97M-V in PySCF": 225.3}, "agreement": "The 6 values agree on its sign. They span 47 kJ/mol, or 20% of ωB97M-V's.", "its_parts_kJ_per_mol": {"ωB97M-V electronic energy": 238.8, "spin–orbit shift": -1.7, "PBE0-D3(BJ) zero-point energy": -2.0, "heating to 298 K": -2.5}, "PBE0-D3(BJ)_entropy_at_298_K_J_per_mol_K": 45, "ωB97M-V_Gibbs_energy_at_1_bar_kJ_per_mol": {"298 K": 219, "500 K": 210, "700 K": 200}, "D3(BJ)_dispersion's_part_of_PBE0's_value_kJ_per_mol": 19.5}, "barrier": {"path": "One step, in the reactant's spin, in which one molecule of the co-reactant binds to the centre, and passes a hydrogen to the leaving ligand's donor atom. No other mechanism was searched, and one may be faster. Any complex of the two reactants isn't calculated here. Where a Lewis acid meets a base such as NH3 or H2O, the barrier from their complex can be higher by 100 kJ/mol or more.", "search": "It's the lowest found in 40 tries with the learned potential OrbMol-v2, refined in PBE0-D3(BJ). It was followed downhill to both sides in PBE0-D3(BJ) too.", "check_against_measurements": "This kind of step is unchecked, as the check had no such case. A check on 9 measured activation energies (of β-hydride elimination from alkyls of B, Al and Ga, and of the decay of SiH4, Si2H6 and GeH4) missed its marks, as only 5 gave a saddle in PBE0. With ωB97M-V added for such saddles, 9 of the same cases give one, and ωB97M-V is off by a mean of 10 kJ/mol (6.3%), and most on Si2H6, whose saddle lies under its products. Its changes between like molecules are 83% off, and too few are clear for a verdict.", "notes": ["In enthalpy the saddle lies below the separate products, so parting those takes more than this barrier."], "from_the_separate_reactants_to_the_saddle_without_tunnelling": {"enthalpy_at_298_K_kJ_per_mol": {"ωB97M-V": 171.6, "PBE0-D3(BJ)": 156.7, "r²SCAN-D4": 135.0, "ωB97M(2)": 173.0, "CCSD(T)": 163.1, "ωB97M-V in PySCF": 164.0}, "agreement": "The 6 values agree on its sign. They span 38 kJ/mol, or 22% of ωB97M-V's.", "its_parts_kJ_per_mol": {"ωB97M-V electronic energy": 177.0, "spin–orbit shift": -1.0, "PBE0-D3(BJ) zero-point energy": 0.1, "heating to 298 K": -4.5}, "PBE0-D3(BJ)_entropy_at_298_K_J_per_mol_K": -164, "ωB97M-V_Gibbs_energy_at_1_bar_kJ_per_mol": {"298 K": 221, "500 K": 255, "700 K": 289}, "D3(BJ)_dispersion's_part_of_PBE0's_value_kJ_per_mol": -15.9}, "saddle_in_PBE0-D3(BJ)": {"imaginary_wavenumber_cm⁻¹": 393, "breaking": [{"bond": "N–H", "length_Å": 1.706, "order": 0.18}, {"bond": "Ir–C", "length_Å": 3.269, "order": 0.0}], "forming": [{"bond": "C–H", "length_Å": 1.168, "order": 0.67}, {"bond": "Ir–N", "length_Å": 2.048, "order": 0.58}], "moving_hydrogen's_intrinsic_charge_e": 0.25, "centre's_intrinsic_charge_e": 0.74, "atoms_Å": "Ir 0.000 0.000 0.000; C 0.902 3.142 0.045; C 0.152 2.405 1.069; C -1.176 2.830 1.595; C -2.265 2.887 0.531; C 0.958 1.371 1.540; C 2.266 1.485 0.894; C 2.256 2.559 0.073; H 0.779 4.223 0.009; H -1.481 2.161 2.401; H -1.060 3.824 2.045; H -2.434 1.892 0.115; H -1.980 3.544 -0.292; H -3.202 3.255 0.952; H 0.807 0.861 2.481; H 3.092 0.808 1.057; H 3.065 2.871 -0.573; C -1.387 -1.163 -1.051; C -0.076 -1.595 -1.355; H -2.018 -1.773 -0.415; H -1.945 -0.563 -1.765; H 0.374 -1.317 -2.302; H 0.291 -2.530 -0.947; C -0.924 -0.779 1.758; C 0.271 -1.474 1.518; H -0.984 -0.035 2.544; H -1.877 -1.249 1.545; H 0.229 -2.485 1.130; H 1.156 -1.272 2.114; N 0.171 1.171 -1.672; H 0.481 2.681 -0.942; H 1.048 0.956 -2.138; H -0.546 0.973 -2.364"}}, "rates": {"method": "Transition-state theory for this one path, with no tunnelling or recrossing, for a free precursor molecule in 100 Pa of the co-reactant. It's capped where the step or its reverse would outrun the collisions of hard spheres 5 Å across. Where the two bind by over about 90 kJ/mol, most of the precursor can be held as their complex, and reacts more slowly than this. It's the forward rate alone, in the high-pressure limit, so a small molecule at a reactor's pressure can be far slower, and a surface far faster. The rates aren't checked against measurements, and an error of 10 kJ/mol changes one 8-fold at 300 °C. The methods share their entropies, whose error can be tenfold too, and isn't in the spread.", "200 °C": {"log10_of_the_rate_per_s": {"ωB97M-V": -17.6, "PBE0-D3(BJ)": -16.0, "r²SCAN-D4": -13.6, "ωB97M(2)": -18.8, "CCSD(T)": -16.7}, "spread_across_methods_in_powers_of_ten": 5.2, "in_ωB97M-V": {"set_by": "the saddle", "ΔH_kJ_per_mol": 172, "log10_of_the_prefactor_of_exp(−ΔH/RT)_per_s": 1.3}}, "300 °C": {"log10_of_the_rate_per_s": {"ωB97M-V": -14.3, "PBE0-D3(BJ)": -12.9, "r²SCAN-D4": -10.9, "ωB97M(2)": -14.4, "CCSD(T)": -13.5}, "spread_across_methods_in_powers_of_ten": 3.5, "in_ωB97M-V": {"set_by": "the saddle", "ΔH_kJ_per_mol": 172, "log10_of_the_prefactor_of_exp(−ΔH/RT)_per_s": 1.4}}, "400 °C": {"log10_of_the_rate_per_s": {"ωB97M-V": -11.9, "PBE0-D3(BJ)": -10.7, "r²SCAN-D4": -9.1, "ωB97M(2)": -12.0, "CCSD(T)": -11.2}, "spread_across_methods_in_powers_of_ten": 2.9, "in_ωB97M-V": {"set_by": "the saddle", "ΔH_kJ_per_mol": 173, "log10_of_the_prefactor_of_exp(−ΔH/RT)_per_s": 1.5}}}, "species": [{"species": "Ir(EtCp)(C2H4)2", "name": "(ethylcyclopentadienyl)bis(ethylene)iridium", "formula": "C11H17Ir", "spin": "singlet", "spins_tried": ["singlet", "triplet"], "starts_relaxed": {"by the learned potential": 42, "by DFT, until clearly higher": 7}, "in_PBE0-D3(BJ)": {"bonds_to_the_centre": [{"ligand": "EtCp", "count": 1, "binds": "by 5 of its 5 possible donor atoms", "distances_Å": {"Ir–C": [2.178, 2.21, 2.228, 2.251, 2.281]}, "sum_of_those_bonds'_orders": 1.27, "ligand's_intrinsic_charge_e": -0.32}, {"ligand": "C2H4", "count": 2, "binds": "by 2 of its 2 possible donor atoms", "distances_Å": {"Ir–C": [2.099, 2.099]}, "sum_of_those_bonds'_orders": 1.19, "ligand's_intrinsic_charge_e": -0.27}], "angles_degrees": {"C2H4–Ir–C2H4": [94], "C2H4–Ir–EtCp": [133]}, "centre's_charge_e": {"intrinsic": 0.87, "Bader": 0.6}, "dipole_moment_D": 1.93, "highest_filled_level_eV": -5.84, "orbital_gap_eV": 5.65, "zero_point_energy_kJ_per_mol": 657.8, "entropy_at_298_K_J_per_mol_K": 480, "strongest_harmonic_infrared_bands_[cm⁻¹,km/mol]": [[1194, 28], [1212, 33], [3116, 90], [3125, 54], [3207, 64]], "atoms_Å": "Ir 0.000 0.000 0.000; C 0.041 2.206 -0.447; C -0.058 2.068 0.959; C -1.132 2.605 1.847; C -2.476 2.784 1.162; C 1.096 1.343 1.399; C 1.922 1.055 0.279; C 1.243 1.559 -0.877; H -0.671 2.700 -1.088; H -1.237 1.941 2.709; H -0.793 3.565 2.253; H -2.813 1.841 0.729; H -2.418 3.520 0.359; H -3.229 3.130 1.871; H 1.307 1.083 2.425; H 2.880 0.562 0.298; H 1.604 1.516 -1.893; C -0.917 -0.842 -1.690; C 0.359 -1.447 -1.478; H -1.814 -1.418 -1.488; H -1.040 -0.126 -2.496; H 1.189 -1.175 -2.121; H 0.412 -2.469 -1.121; C -1.569 -0.839 1.124; C -0.377 -1.603 1.305; H -1.897 -0.175 1.918; H -2.388 -1.255 0.548; H -0.310 -2.586 0.853; H 0.172 -1.523 2.237"}}, {"species": "NH3", "name": "ammonia", "formula": "H3N", "smiles": "N", "spin": "singlet"}, {"species": "Ir(NH2)(C2H4)2", "name": "amidobis(ethylene)iridium", "formula": "C4H10IrN", "spin": "singlet", "spins_tried": ["singlet", "triplet"], "starts_relaxed": {"by the learned potential": 38, "by DFT, until clearly higher": 4}, "in_PBE0-D3(BJ)": {"bonds_to_the_centre": [{"ligand": "NH2", "count": 1, "distances_Å": {"Ir–N": 1.912}, "bond_order": 0.84, "relaxed_force_constant_N_per_m": 368, "ligand's_intrinsic_charge_e": -0.34}, {"ligand": "C2H4", "count": 1, "binds": "by 2 of its 2 possible donor atoms", "distances_Å": {"Ir–C": [2.078, 2.13]}, "sum_of_those_bonds'_orders": 1.13, "ligand's_intrinsic_charge_e": -0.33}, {"ligand": "C2H4", "count": 1, "binds": "by 2 of its 2 possible donor atoms", "distances_Å": {"Ir–C": [2.045, 2.08]}, "sum_of_those_bonds'_orders": 1.45, "ligand's_intrinsic_charge_e": -0.08}], "angles_degrees": {"C2H4–Ir–C2H4": [101], "C2H4–Ir–N": [99, 159]}, "centre's_charge_e": {"intrinsic": 0.75, "Bader": 0.67}, "dipole_moment_D": 0.98, "highest_filled_level_eV": -6.07, "orbital_gap_eV": 4.45, "zero_point_energy_kJ_per_mol": 354.1, "entropy_at_298_K_J_per_mol_K": 378, "strongest_harmonic_infrared_bands_[cm⁻¹,km/mol]": [[501, 20], [648, 71], [668, 89], [1234, 52], [3102, 26]], "atoms_Å": "Ir 0.000 0.000 0.000; N 1.134 0.053 1.538; H 1.475 -0.757 2.043; H 1.202 0.866 2.138; C 0.136 0.231 -2.061; C -1.236 0.141 -1.729; H 0.559 1.211 -2.288; H 0.652 -0.594 -2.542; H -1.778 -0.772 -1.956; H -1.851 1.035 -1.736; C -1.770 -0.718 0.824; C -0.873 -1.783 0.493; H -1.843 -0.411 1.864; H -2.676 -0.561 0.255; H -1.075 -2.412 -0.369; H -0.337 -2.294 1.289"}}, {"species": "EtCpH", "name": "1-ethylcyclopentadiene", "formula": "C7H10", "smiles": "CCC1=CC=CC1", "spin": "singlet"}], "run_times": ["search over shapes, conformers and spins, with the learned potential OrbMol-v2, 4 runs (4 to 29 atoms): 11 to 335 s each on 4 vCPUs (AMD EPYC).", "PBE0-D3(BJ) relaxations and vibrations, in our DFT code (29 atoms): 721 s on 16 vCPUs (AMD EPYC).", "single points in four functionals, with PBE0's charges and bond orders, in our DFT code, 2 runs (29 to 33 atoms): 181 to 290 s each on 16 vCPUs (AMD EPYC).", "PBE0-D3(BJ) relaxations and vibrations, in our DFT code (4 atoms): 7 s on 4 vCPUs (AMD EPYC).", "single points in four functionals, with PBE0's charges and bond orders, in our DFT code (4 atoms): 15 s on 4 vCPUs (AMD EPYC).", "PBE0-D3(BJ) relaxations and vibrations, in our DFT code, 2 runs (16 to 17 atoms): 26 to 595 s each on 8 vCPUs (AMD EPYC).", "single points in four functionals, with PBE0's charges and bond orders, in our DFT code, 2 runs (16 to 17 atoms): 40 to 319 s each on 8 vCPUs (AMD EPYC).", "PBE0 single points without and with spin–orbit coupling, in our DFT code (29 atoms): 30 s on 8 vCPUs (AMD EPYC).", "CCSD(T) in a triple-zeta basis, and MP2 in a quadruple-zeta one, in our DFT code, 2 runs (29 to 33 atoms): 75 to 120 s each on one H200.", "PBE0 single points without and with spin–orbit coupling, in our DFT code, 3 runs (4 to 17 atoms): 3 to 17 s each on 4 vCPUs (AMD EPYC).", "CCSD(T) in a triple-zeta basis, and MP2 in a quadruple-zeta one, in our DFT code (4 atoms): 3 s on 4 vCPUs (AMD EPYC).", "CCSD(T) in a triple-zeta basis, and MP2 in a quadruple-zeta one, in our DFT code, 2 runs (16 to 17 atoms): 94 to 243 s each on 16 vCPUs (AMD EPYC).", "search for the saddle point, with the learned potential OrbMol-v2 (33 atoms): 975 s on 4 vCPUs (AMD EPYC).", "PBE0-D3(BJ) saddle search and vibrations, in our DFT code (33 atoms): 1,031 s on 16 vCPUs (AMD EPYC).", "PBE0 single points without and with spin–orbit coupling, in our DFT code (33 atoms): 28 s on 16 vCPUs (AMD EPYC)."]}